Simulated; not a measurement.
{"formula": "Ca3MoN3", "space_group": "Cmcm", "property": "a calculation that gave no result", "of": {"calculation": "the phonons' Boltzmann equation", "settings": {"functional": "r2SCAN", "temperature": 300, "grain": 100}}, "method": {"name": "the phonons' Boltzmann equation, for the crystal as relaxed in r²SCAN", "program": "dft"}, "notes": ["The remaining notes are on the crystal's structure and ground state.", "r²SCAN can give a metal moments that are too large, or that the real one lacks, and can choose the wrong order."], "caution": "The crystal's structure or ground state is in some doubt; see the notes after the results.", "structure": {"cell": {"a": 8.665, "b": 10.364, "c": 5.085}, "sites": [["Ca", "4c", 0, 0.1077, 0.25], ["Ca", "8g", 0.2182, 0.3852, 0.25], ["Mo", "4c", 0, 0.6893, 0.25], ["N", "4c", 0, 0.8749, 0.25], ["N", "8g", 0.2034, 0.6238, 0.25]], "relaxed_in": "r²SCAN", "starting_structure": "a calculated one from the Open Quantum Materials Database"}, "ground_state": {"method": "r²SCAN", "program": "dft", "energy_above_hull_meV_per_atom": 0, "magnetic_order": "antiferromagnetic"}, "notes_on_the_results": {"notes": ["The conductivity isn't settled, since in 2 of the first 2 pairs of displaced supercells the electrons settled with other magnetic moments than the crystal's at rest. The supercells have other k-points and another smearing than the ground state, which can change a metal's moments too.", "The remaining notes are on the crystal's structure and ground state.", "Learned potentials relaxed some other structures of this formula and put them higher, and DFT didn't calculate them, so one may still be lower.", "The ground state's bands, in r²SCAN, touch or overlap only slightly, and that functional can close a real gap."]}, "run_times": {"this_calculation": ["Drawing of randomly displaced supercells: 3 s on 4 vCPUs (AMD EPYC).", "r²SCAN single point, 4 runs (spin-polarised): from 91 s (84 atoms, 18 k-points) to 3.0 min (140 atoms, 9 k-points) on 16 vCPUs (AMD EPYC), summing to 8.9 min.", "Together these used 2.4 vCPU-hours."]}}